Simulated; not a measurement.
{"formula": "FeNi4Rh", "space_group": "Amm2", "property": "relaxed structure and formation energy", "method": {"name": "r²SCAN", "program": "dft", "known_error": "On magnetic metals in our tests, it missed measured formation enthalpies by 0.08 eV per atom and volumes by 2% on average. Its competing phases and elements may have used any of our builds. Put on one zero, their energies agreed within 0.13 meV per atom in nine of ten, but about one magnetic run in fifty ended in another state."}, "notes": ["A learned potential took the relaxation's first steps, and DFT finished it. No distortion of lower symmetry was looked for, except any that an order of spins or orbitals brings, so the crystal may be unstable against one.", "The hull is built from a list of measured and predicted phases of these elements, in the same method. Most of those were relaxed by a learned potential and then loosely by DFT, which in a few left the potential's cell as it was.", "In our tests the cohesive energies of 22 transition metals missed by 0.4 eV per atom on average, and a compound carries its elements' errors in proportion.", "The states at the Fermi level are averaged over about 0.1 eV.", "A label such as Ni1 counts that element's sites, in the structure's order.", "The formation energy is relative to ferromagnetic bcc Fe, ferromagnetic fcc Ni and fcc Rh.", "Our list of phases has no other structure of this formula, so none was compared.", "r²SCAN puts the magnetic metals Cr, Fe and Co too low in energy beside many of their compounds, so one that has been made can seem unstable, most of all where that element is among its competing phases. In our tests, the formation energies of CoSb, Co₂P, Zr₂Co, HfCo₂, FeGe, FeSi and Cr₃Si lay about 0.1 to 0.2 eV per atom above measured ones, but those of Pt's alloys with Cr or Fe (CrPt₃, FePt, FePt₃ and Fe₃Pt) lay about as far below.", "The calculation leaves out spin–orbit coupling, which is strong on Rh, and can change or remove the moments, and with them the order and any gap.", "r²SCAN can give a metal moments that are too large, or that the real one lacks, and can choose the wrong order."], "structure": {"cell": {"a": 4.093, "b": 7.588, "c": 4.4}, "sites": [["Fe", "2a", 0, 0, 0], ["Ni", "4d", 0, 0.1712, 0.4864], ["Ni", "4e", 0.5, 0.1698, 0.1629], ["Rh", "2b", 0.5, 0, 0.6552]], "relaxed_in": "r²SCAN", "before_relaxation": {"source": "a calculated one from the Alexandria database", "space_group": "Amm2", "cell": {"a": 4.135, "b": 7.655, "c": 4.442}, "sites": [["Fe", "2a", 0, 0, 0], ["Ni", "4d", 0, 0.1715, 0.4861], ["Ni", "4e", 0.5, 0.1682, 0.1574], ["Rh", "2b", 0.5, 0, 0.6519]]}}, "values": {"formation_energy_eV_per_atom": -0.061, "energy_above_hull_meV_per_atom": 30, "cohesive_energy_eV_per_atom": 4.85, "band_gap_eV": 0.0, "states_at_fermi_level_per_eV_per_atom": 0.66, "unenhanced_sommerfeld_coefficient_mJ_per_K2_per_mol_of_atoms": 1.55, "density_g_per_cm3": 9.56, "volume_Å3_per_atom": 11.39, "magnetic_order": "ferromagnetic", "kind_of_order_is_decided_in_this_method": true, "net_moment_μB_per_formula_unit": 6.81, "dimensions_of_bonding": 3, "is_polar": true, "nearest_neighbours_Å": {"Ni–Ni": 2.49, "Fe–Ni": 2.5, "Ni–Rh": 2.51}, "neighbours": {"Fe": "10 Ni (4 at 2.50, 4 at 2.52 and 2 at 2.61 Å) and 2 Rh at 2.55 Å [anticuboctahedron]", "Ni1": "7 Ni (2 at 2.49, 4 at 2.50 and 1 at 2.60 Å), 3 Fe (2 at 2.50 and 1 at 2.61 Å) and 2 Rh at 2.54 Å [anticuboctahedron]", "Ni2": "7 Ni at 2.49 to 2.58 Å, 3 Rh (1 at 2.51, 1 at 2.52 and 1 at 2.58 Å) and 2 Fe at 2.52 Å [anticuboctahedron]", "Rh": "10 Ni at 2.51 to 2.58 Å and 2 Fe at 2.55 Å [anticuboctahedron]"}, "lowest_mixture_of_other_formulas": [{"formula": "Fe2Ni5Rh", "space_group": "Pbam", "share_of_atoms": 0.667, "formation_energy_eV_per_atom": -0.136, "structure_is_from": "Alexandria"}, {"formula": "Ni4Rh", "space_group": "I4/m", "share_of_atoms": 0.312, "formation_energy_eV_per_atom": -0.002, "structure_is_from": "Alexandria"}, {"formula": "Rh", "share_of_atoms": 0.021}], "energy_above_that_mixture_meV_per_atom": 30}, "run_times": {"relaxation_and_ground_state": ["The learned potential PET-OMat, first guess at the structure, which DFT may not use (6 atoms): 8 s on 4 vCPUs (AMD EPYC).", "r²SCAN single point, 8 runs: from 8 s (6 atoms, 128 k-points, spin-polarised) to 32 s (12 atoms, 256 k-points, spin-polarised, light settings) on 4 vCPUs (AMD EPYC), summing to 2.5 min.", "r²SCAN single point, 5 runs (spin-polarised): from 18 s (12 atoms, 256 k-points, light settings) to 40 s (24 atoms, 128 k-points, light settings) on 16 vCPUs (AMD EPYC), summing to 2.4 min.", "r²SCAN relaxation, 3 runs (spin-polarised): from 17 s (6 atoms, 576 k-points, 5 steps) to 54 s (12 atoms, 288 k-points, 8 steps) on 16 vCPUs (AMD EPYC), summing to 1.7 min.", "r²SCAN single point with band energies (6 atoms, 1,440 k-points, bands at 508 k-points, spin-polarised): 37 s on 16 vCPUs (AMD EPYC).", "Together these used 86 vCPU-minutes."]}}